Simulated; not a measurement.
{"formula": "Hg4MnTe5", "space_group": "I-4", "property": "relaxed structure and formation energy", "method": {"name": "r²SCAN+rVV10", "program": "our DFT code"}, "notes": ["A learned potential took the relaxation's first steps, and DFT finished it. No distortion of lower symmetry was looked for, except any that an order of spins or orbitals brings, so the crystal may be unstable against one.", "The values with spin–orbit coupling rest on a further run, with no atom moved and the spins started along c. All the others leave it out. In our tests on six compounds, our DFT code and VASP differed by 0.01 eV per atom on average in the coupling's effect on the formation energy.", "The hull is built from a list of measured and predicted phases of these elements, in the same method. Most of those were relaxed by a learned potential and then loosely by DFT, which in a few left the potential's cell as it was.", "In our tests the cohesive energies of 22 transition metals missed by 0.4 eV per atom on average, and a compound carries its elements' errors in proportion.", "A label such as Te1 counts that element's sites, in the structure's order.", "Our list of phases has no other structure of this formula, so none was compared.", "Its gap is called direct or indirect in the zone of the magnetic cell, which is twice as large as the crystal's primitive cell and folds its bands.", "Its band edges weren't searched for again with spin–orbit coupling, so its gap with that may be too wide. Its two gaps alone don't show whether spin–orbit coupling has inverted the bands.", "r²SCAN+rVV10 can choose the wrong magnetic order, or give one to a crystal that really has none."], "caution": "Some of these results are doubtful; see the notes after them.", "values": {"formation_energy_eV_per_atom": -0.233, "energy_above_hull_meV_per_atom": 9, "cohesive_energy_eV_per_atom": 2.13, "band_gap_eV": 0.27, "gap_is_direct": true, "least_direct_gap_eV": 0.27, "density_g_per_cm3": 7.33, "volume_Å3_per_atom": 33.89, "magnetic_order": "antiferromagnetic", "kind_of_order_is_decided_in_this_method": true, "net_moment_μB_per_formula_unit": 0.0, "formation_energy_with_spin_orbit_eV_per_atom": -0.245, "band_gap_with_spin_orbit_eV": 0.08, "dimensions_of_bonding": 3, "is_polar": false, "nearest_neighbours_Å": {"Mn–Te": 2.71, "Hg–Te": 2.82}, "neighbours": {"Hg": "4 Te (2 at 2.82 and 2 at 2.83 Å) [HgTe₄ tetrahedron]", "Mn": "4 Te at 2.71 Å [MnTe₄ tetrahedron]", "Te1": "4 Hg at 2.82 Å", "Te2": "1 Mn at 2.71 Å and 3 Hg (1 at 2.82 and 2 at 2.83 Å)"}, "lowest_mixture_of_other_formulas": [{"formula": "HgTe", "space_group": "F-43m", "share_of_atoms": 0.8, "formation_energy_eV_per_atom": -0.161, "structure_is_from": "the Materials Project"}, {"formula": "MnTe", "space_group": "P4/nmm", "share_of_atoms": 0.2, "formation_energy_eV_per_atom": -0.568, "structure_is_from": "our own calculations"}], "energy_above_that_mixture_meV_per_atom": 9}, "structure": {"cell": {"a": 10.235, "c": 6.471}, "sites": [["Hg", "8g", 0.0994, 0.2975, 0.5013], ["Mn", "2a", 0, 0, 0], ["Te", "2c", 0, 0.5, 0.25], ["Te", "8g", 0.0969, 0.8056, 0.7599]], "relaxed_in": "r²SCAN+rVV10", "before_relaxation": {"source": "a calculated one, made by putting other elements into a structure from the Materials Project or the Crystallography Open Database and relaxing it with the learned potential PET-OMat", "space_group": "I-4", "cell": {"a": 10.407, "c": 6.582}, "sites": [["Hg", "8g", 0.1, 0.297, 0.5018], ["Mn", "2a", 0, 0, 0], ["Te", "2c", 0, 0.5, 0.25], ["Te", "8g", 0.0957, 0.8082, 0.7626]]}}, "notes_on_the_results": {"notes": ["Through its 4 Te, Hg shares corners with 9 Hg (Hg–Te–Hg 107 to 110°) and 3 Mn. Through its 4 Te, Mn shares corners with 12 Hg.", "The formation energy is relative to solid Hg, antiferromagnetic δ-Mn (lower in r²SCAN+rVV10 than its usual form) and trigonal Te.", "The MnTe in the mixture lies 12 meV per atom below its usual form, which is in space group P6_3/mmc (COD 1537607).", "The relaxed crystal is itself among the listed phases, one built by analogy with a form of Cd₄MnTe₅.", "Calculated moments can open a gap as narrow as this crystal's in one that is really a metal, as r²SCAN's do in TaSe₂, though a real gap may also be wider."], "on_the_method": {"known_error": "On compounds with a large volume per atom in our tests, it missed measured formation enthalpies by 0.06 eV per atom and volumes by 1.7% on average. Its competing phases and elements may have used any of our builds. Put on one zero, their energies agreed within 0.13 meV per atom in nine of ten, but about one magnetic run in fifty ended in another state."}}, "run_times": {"relaxation_and_ground_state": ["Our DFT code, r²SCAN+rVV10 single point (10 atoms, 32 k-points, spin-polarised): 30 s on 4 vCPUs (Intel Xeon).", "Our DFT code, r²SCAN+rVV10 single point, 7 runs (spin-polarised): from 11 s (10 atoms, 192 k-points, light settings) to 90 s (20 atoms, 96 k-points, light settings) on 16 vCPUs, summing to 3.8 min.", "Our DFT code, r²SCAN+rVV10 relaxation (10 atoms, 108 k-points, spin-polarised, 5 steps): 13 s on 16 vCPUs (AMD EPYC).", "Our DFT code, r²SCAN+rVV10 single point with band energies, 3 runs (20 atoms, spin-polarised): from 10 s (16 k-points, bands at 8 k-points) to 58 s (128 k-points, bands at 3 k-points) on 16 vCPUs, summing to 1.8 min.", "Our DFT code, r²SCAN+rVV10+SOC single point with band energies (20 atoms, 16 k-points, bands at 8 k-points): 31 s on 16 vCPUs (AMD EPYC).", "Together these used 1.7 vCPU-hours."]}}